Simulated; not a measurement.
{"formula": "Pt2CrS6", "space_group": "C2/m", "property": "orbital make-up of the electronic states", "method": {"name": "r²SCAN+rVV10, with Löwdin's projections of the states", "program": "our DFT code", "known_error": "In our tests on 61 crystals, our DFT code and VASP agreed within 0.05 eV on a centre and 1 point on a share nine times in ten, but another choice of orbitals often changes a share by 10 to 60% of itself, and typically moves a centre by 0.1 eV, or by 0.3 for an early metal's d and 0.7 for a metal's p."}, "notes": ["Our DFT code projects the states on free atoms' orbitals, made orthogonal by Löwdin's method, and our own script averages over energy, so counts and shares are approximate.", "A shell's centre is the mean energy of the middle 80% of its filled states, over all its element's atoms, and its marks are the means around their 10% and 90% points. Its count includes its share of the bonds, so a formally empty shell has one too.", "Energies are from the Fermi level, and states are counted down to −12 eV, or −17 for Cr 3d and S 3p. A shell may have gaps between its marks, so its centre is a mean and needn't be a level. Weight in a distant band can pull a mark far out, and the centre too.", "Densities of states are of both spins, and are converged to about 5%, except beside narrow peaks and in dips. Those at the Fermi level are averaged over about 0.1 eV, so beside a steep edge they take in its tail.", "The rest of the states lies in shells that aren't named, such as most elements' outer s, or in no orbital, as between the atoms. Most metals' empty p shells aren't projected on, so their neighbours' counts and shares take in part of that weight.", "These states are calculated without spin–orbit coupling, which would split Pt 5d.", "The remaining notes are on the crystal's structure and ground state.", "Without a U, r²SCAN+rVV10 can turn an insulating sulfide or selenide with moments into a metal, as r²SCAN did GaV₄S₈ in our tests, though most such metals had no gap in HSE06 either.", "r²SCAN+rVV10 can give a metal moments that are too large, or that the real one lacks, and can choose the wrong order."], "caution": "The crystal's structure or ground state is in some doubt; see the notes after the results.", "structure": {"cell": {"a": 10.895, "b": 3.519, "c": 9.815, "beta": 115.24}, "sites": [["Pt", "4i", 0.3364, 0, 0.6703], ["Cr", "2a", 0, 0, 0], ["S", "4i", 0.0006, 0, 0.2435], ["S", "4i", 0.3259, 0, 0.4222], ["S", "4i", 0.3371, 0, 0.9127]], "relaxed_in": "r²SCAN+rVV10", "starting_structure": "a calculated one from the Alexandria database"}, "values": {"filled_shells": {"Pt 5d": {"electrons_per_atom": 8.2, "centre_eV": -4.09, "lower_mark_eV": -6.1, "upper_mark_eV": -1.5}, "Cr 3d": {"electrons_per_atom": 4.7, "centre_eV": -1.97, "lower_mark_eV": -5.6, "upper_mark_eV": -0.5}, "S 3p": {"electrons_per_atom": 4.4, "centre_eV": -3.1, "lower_mark_eV": -6.1, "upper_mark_eV": -0.7}}, "states_at_the_fermi_level_per_eV_per_atom": 0.36, "mean_states_per_eV_per_atom_in_ranges_from_the_fermi_level": {"−1.5 to 0 eV": 0.81, "−0.3 to 0 eV": 0.49, "0 to 0.3 eV": 0.3, "0 to 1.5 eV": 0.1}, "shares_at_the_fermi_level_percent": {"S 3p": 72, "Cr 3d": 15, "Pt 5d": 11, "the rest": 3}, "states_at_the_fermi_level_per_eV_per_atom_of_its_element": {"Pt 5d": 0.17, "Cr 3d": 0.47, "S 3p": 0.39}}, "ground_state": {"method": "r²SCAN+rVV10", "program": "our DFT code", "energy_above_hull_meV_per_atom": 76, "magnetic_order": "ferromagnetic", "kind_of_order_is_decided_in_this_method": false}, "notes_on_the_results": {"notes": ["Within 1.5 eV of the Fermi level the density of states, per eV and atom and averaged over about 0.1 eV, is highest (1.07) at the lower end of that range. Unaveraged, it is under 0.002, as in a gap or a very light band, from about +0.53 to +1.18 eV.", "The remaining notes are on the crystal's structure and ground state.", "The magnetic order is undecided, since the lowest states are too close to rank with confidence."]}, "run_times": {"this_property": ["Our DFT code, r²SCAN+rVV10 single point with density of states (9 atoms, 11×11×11 k-mesh, 20×20×20 k-mesh for the density of states, spin-polarised): 3.5 min on 16 vCPUs (AMD EPYC)."]}}